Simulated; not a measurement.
{"formula": "CeHICl", "space_group": "P6_3mc", "property": "Bader charges", "method": {"name": "r²SCAN+rVV10, with Bader's analysis of the density", "program": "our DFT code", "known_error": "In our tests on over 100 crystals, our DFT code's and VASP's mean charges of an element differed by 0.01 e in the median, and by about 0.3 e at most, in perchlorates, where our DFT code's match a calculation with all the electrons."}, "notes": ["A Bader charge is not an oxidation state: in a salt it's usually smaller, and in an alloy it also counts how the atoms share the space.", "Our own script averages the atoms' charges, and gives any maximum of the density on a bond between two like atoms of a non-metal or metalloid to those atoms.", "The values leave out spin–orbit coupling.", "The remaining notes are on the crystal's structure and ground state.", "r²SCAN leaves the 4f electron of trivalent Ce at the Fermi level, which can make an insulator a metal. A partly filled 4f shell has several states in r²SCAN, and a calculation can end in one that is up to 0.1 eV per atom above the lowest.", "r²SCAN+rVV10 can choose the wrong magnetic order, or give one to a crystal that really has none."], "caution": "The crystal's structure or ground state is in some doubt; see the notes after the results.", "structure": {"cell": {"a": 4.072, "c": 14.161}, "sites": [["Ce", "2a", 0, 0, 0], ["H", "2b", "1/3", "2/3", 0.0039], ["I", "2b", "1/3", "2/3", 0.6564], ["Cl", "2b", "1/3", "2/3", 0.3797]], "relaxed_in": "r²SCAN+rVV10", "starting_structure": "a calculated one from the Open Quantum Materials Database"}, "values": {"mean_charges_e": {"Ce": 1.88, "H": -0.6, "I": -0.57, "Cl": -0.72}, "mean_basin_volumes_Å3": {"Ce": 19.6, "H": 8.4, "I": 42.5, "Cl": 31.0}}, "ground_state": {"method": "r²SCAN+rVV10", "program": "our DFT code", "energy_above_hull_meV_per_atom": 3, "magnetic_order": "ferromagnetic", "kind_of_order_is_decided_in_this_method": false}, "notes_on_the_results": {"notes": ["The remaining notes are on the crystal's structure and ground state.", "The magnetic order is undecided, since the lowest states are too close to rank with confidence.", "The gap depends on the order: in r²SCAN+rVV10 and on the same k-points, another state, with opposed spins and no net moment, has a gap that is 0.08 eV wider.", "Beside the open 4f shell of trivalent Ce, the gap in r²SCAN+rVV10 usually opens at the 4f levels, and one of this size was typically a third of HSE06's in our tests."]}, "run_times": {"this_property": ["Our DFT code, r²SCAN+rVV10 single point with Bader charges, with its SCF unconverged (32 atoms, 108 k-points, spin-polarised): 36 min on 16 vCPUs (Intel Xeon).", "Our DFT code, r²SCAN+rVV10 single point with Bader charges (32 atoms, 108 k-points, spin-polarised): 52 min on 32 vCPUs (Intel Xeon).", "Together these used 38 vCPU-hours."]}}